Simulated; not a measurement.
{"step": "CH3C(O)O* + O* → CH2C(O)O* + OH*", "face": "Rh(211)", "about": "Part of a network of reactions for the thermal atomic layer deposition of Rh on itself. The slab was cut from the crystal at rev-vdW-DF2's lattice (a = 3.811 Å), and is 8.4 Å thick, with its lowest 50% of atoms held. It has (111) terraces three atoms wide, between (100) steps. In rev-vdW-DF2's tests of this slab with Cl, CO and an adatom, a finer k-mesh than the energies' moved an energy of adsorption by up to 0.02 eV (1.3%), a wider cell (where the site was the same) by 0.006 eV (0.4%), and more held layers by 0.03 eV (1.7%), where the percentages are of those energies' mean size. The clean slab has no moment in rev-vdW-DF2, but r²SCAN+rVV10 has a magnetic state that is 2 meV an atom lower, which isn't used.", "method": "Plane-wave PAW DFT in our DFT code. rev-vdW-DF2 made the structures and vibrations, from starts that learned potentials proposed, and r²SCAN+rVV10, optB88-vdW and RPBE are single points on those structures. optB88-vdW is close kin to rev-vdW-DF2, so their agreement shows little, and RPBE has no dispersion, so it binds large fragments too weakly. A star marks what is adsorbed. Each fragment is alone in its cell on a clean face, where a film that grows is crowded and rough. Energies are electronic, with no zero-point energy unless they say so. The slab is Rh72, with its lowest 36 atoms held, in a cell of 1.07 nm² by 25 Å, with a dipole correction. Its k-mesh is 2×2 shifted for structures and 3×3 for energies, which are extrapolated from a Gaussian smearing of 0.2 eV. Each energy had a search for lower electronic states. rev-vdW-DF2's also tested for a magnet, and the other methods have spin only where it found one. Wavenumbers are with the slab held still, so by the reduced mass the stretch of a bond to one of its atoms is too low, by up to about half where that atom is much the lighter. Reactants and products are each at their lowest found, and apart, from runs that aren't among those timed here. Atoms count as bonded within 1.22 times the sum of their covalent radii plus 0.1 Å, and hollows of different stacking aren't told apart.", "search": "The learned potential PET-MAD began 18 scans and 40 guesses with the bonds half made, and refined the lowest, which it also tried at 24 other places. Another learned potential climbed from 32 copies of the lowest tops. DFT tried 2 of the lowest paths, and a lower one may exist. Moves between sites and conformers are taken to be faster than the step. One calculator jumped between all these structures, which is the likely cause of any warning on its trajectory's energy.", "known_errors": ["Against 15 barriers of small molecules on Ru, Rh, Ir and NiAl, derived from measurements (three are those of functionals that match molecular beams, one of them RPBE), the mean absolute error was 0.41 eV (46% of the mean size) in rev-vdW-DF2, 0.50 (55%) in r²SCAN+rVV10, 0.35 (39%) in optB88-vdW and 0.16 (18%) in RPBE. On average rev-vdW-DF2 put the 7 from the gas 0.56 eV (77%) too low, the 5 splittings on the surface 0.29 eV (31%) too low and the 3 recombinations 0.28 eV (22%) too high. In rev-vdW-DF2, 29 differences between them of over 0.2 eV (0.87 on average) were 58% off, and 86% had the right sign. So rev-vdW-DF2 missed our pass mark (0.2 eV and 25%, with differences under 50% off and 85% right in sign). RPBE met it. Trends between faces are barely tested. No measured case had a halogen, a precursor or a large ligand, or was on Mo or a silicide.", "A random 162 steps were searched again on PET-MAD alone, about three times as hard and from another seed. In rev-vdW-DF2 its top was over 0.1 eV lower (about 14% of a typical barrier) in 24, and that much higher in 11. Only 10 of the lower ones were converged saddles that lead to the products, and those were at most 0.5 eV lower.", "As a test of the program alone, VASP made r²SCAN+rVV10 single points on the same structures for 1099 steps of smaller fragments without spin. Its barriers differed from our DFT code's by a mean 0.004 eV (0.6% of their mean size), and by at most 0.03."], "outcome": "The top is a saddle that was converged on DFT's forces, with a negative curvature along its mode. DFT relaxations from its two sides gave the structures before and after it. Those could stop at 0.05 eV/Å, so either may be a shelf and no true minimum.", "top_above_the_reactants_eV": {"rev-vdW-DF2": 1.55, "r²SCAN+rVV10": 1.5, "optB88-vdW": 1.6, "RPBE": 2.14, "range": "0.64 eV, 38% of their mean size (0.10 eV without RPBE)"}, "reaction_energy_eV": {"rev-vdW-DF2": 0.2, "r²SCAN+rVV10": 0.03, "optB88-vdW": 0.21, "RPBE": 0.78, "range": "0.75 eV, 246% of their mean size (0.18 eV without RPBE)", "signs": "too near zero to tell"}, "rates": {"about": "By transition-state theory, at kT/h over the highest in free energy of the top and the two sides, with no tunnelling, diffusion or count of equivalent paths. Where two fragments meet, a constant is per site, and is to be multiplied by both coverages. The adsorbate's atoms vibrate harmonically on a rigid slab, with imaginary modes and those under 50 cm⁻¹ raised to that, which understates the entropy of what is loosely bound.", "°C": [200, 300, 400], "forward": {"rev-vdW-DF2_zero_point_change_to_the_top_eV": -0.17, "rev-vdW-DF2_prefactor_over_the_top_at_300_°C_per_s": "3.8e+11", "log10_rate_constant_per_s": {"rev-vdW-DF2": [-3.1, -0.6, 1.3], "r²SCAN+rVV10": [-2.6, -0.1, 1.7], "optB88-vdW": [-3.7, -1.0, 0.9], "RPBE": [-9.5, -5.8, -3.2], "range": [6.9, 5.7, 4.9], "range_without_RPBE": [1.1, 0.9, 0.8]}}, "backward": {"rev-vdW-DF2_zero_point_change_to_the_top_eV": -0.15, "rev-vdW-DF2_prefactor_over_the_top_at_300_°C_per_s": "7.0e+12", "log10_rate_constant_per_s": {"rev-vdW-DF2": [0.0, 2.2, 3.8], "r²SCAN+rVV10": [-1.2, 1.3, 3.0], "optB88-vdW": [-0.4, 1.9, 3.6], "RPBE": [-0.2, 2.1, 3.7], "range": [1.2, 0.9, 0.8], "range_without_RPBE": [1.2, 0.9, 0.8]}}}, "in_rev-vdW-DF2": {"apart": {"CH3C(O)O*": "O to 1 Rh (×2)", "O*": "O to 2 Rh", "CH2C(O)O*": "C to 1 Rh; O to 1 Rh (×2)", "OH*": "O to 2 Rh"}, "along_the_path": {"before": {"eV_against_the_top_on_the_structures_mesh": -1.56, "parting_C1–H2_Å": 1.1, "forming_H2–O8_Å": 5.82, "bonded": "O to 1 Rh (×2); O to 2 Rh"}, "top": {"eV_against_the_top_on_the_structures_mesh": 0.0, "parting_C1–H2_Å": 1.39, "forming_H2–O8_Å": 1.33, "bonded": "O to 1 Rh (×2); O to 2 Rh"}, "after": {"eV_against_the_top_on_the_structures_mesh": -1.29, "parting_C1–H2_Å": 2.67, "forming_H2–O8_Å": 0.98, "bonded": "C to 1 Rh; O to 1 Rh (×2); O to 2 Rh"}}, "at_the_top": {"bonds_to_the_slab_Å": {"O6–Rh(s)": [2.06], "O7–Rh(s)": [2.06], "O8–Rh(s)": [1.98, 1.98]}, "own_bonds_Å": {"C1–H2": 1.39, "C1–H3": 1.1, "C1–H4": 1.1, "C1–C5": 1.48, "C5–O6": 1.29, "C5–O7": 1.29}, "bader_charge_e": -1.27, "bader_charges_e": {"C1": -0.21, "H2": 0.35, "H3": 0.06, "H4": 0.06, "C5": 1.46, "O6": -1.08, "O7": -1.08, "O8": -0.83}, "work_function_eV": {"clean": 5.15, "with_it": 5.32}, "d_band_centre_of_the_bonded_atoms_when_clean_eV": -1.6, "largest_move_of_a_slab_atom_Å": 0.12, "wavenumbers_cm-1": "1579i 102 106 115 153 222 267 333 374 474 537 630 639 662 934 950 988 1206 1276 1352 1354 1403 2960 3041", "structure_Å": "C1 0.00 0.00 1.93; H2 0.81 1.00 1.41; H3 -0.57 0.74 2.50; H4 0.84 -0.41 2.50; C5 -0.90 -1.10 1.52; O6 -0.41 -2.29 1.39; O7 -2.16 -0.86 1.39; O8 1.65 2.03 1.45; Rh(s) -1.20 -3.64 0.05; Rh(s) -3.32 -1.90 0.05; Rh(s) 0.84 3.18 0.07; Rh(s) 2.94 1.46 0.07"}}, "run_times": ["a search for a fragment's poses with the learned potential PET-MAD (79 atoms): 1,247 s on 16 vCPUs (Intel Xeon).", "a search for a step's saddles with the learned potential PET-MAD (80 atoms): 1,459 s on 16 vCPUs (Intel Xeon).", "rev-vdW-DF2 search for a saddle and its ends in our DFT code, with the learned potential PET-MAD choosing the steps (80 atoms): 750 s on 16 vCPUs (AMD EPYC).", "rev-vdW-DF2 relaxation of a slab in our DFT code (72 atoms): 34 s on 16 vCPUs (AMD EPYC).", "rev-vdW-DF2 single point on a slab in our DFT code, with a search for lower electronic states, 3 runs (72 to 80 atoms): 25 to 821 s each on 16 vCPUs (AMD EPYC, Intel Xeon).", "r²SCAN+rVV10 single point on a slab in our DFT code, with a search for lower electronic states, 2 runs (72 to 80 atoms): 122 to 170 s each on 16 vCPUs (AMD EPYC).", "optB88-vdW single point on a slab in our DFT code, with a search for lower electronic states, 2 runs (72 to 80 atoms): 38 to 62 s each on 16 vCPUs (AMD EPYC).", "RPBE single point on a slab in our DFT code, with a search for lower electronic states, 2 runs (72 to 80 atoms): 29 to 47 s each on 16 vCPUs (AMD EPYC).", "searches for saddles and their ends with a learned potential, and not DFT (80 atoms): 36 s on one shared H100.", "rev-vdW-DF2 force constants of an adsorbate by finite differences in our DFT code, 2 runs (80 atoms): 452 to 615 s each on 16 vCPUs (AMD EPYC, Intel Xeon)."]}